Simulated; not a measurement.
{"formula": "PtBi3", "space_group": "Im-3", "property": "relaxed structure and formation energy", "method": {"name": "r²SCAN+rVV10", "program": "dft"}, "notes": ["A learned potential took the relaxation's first steps, and DFT finished it. No distortion of lower symmetry was looked for, except any that an order of spins or orbitals brings, so the crystal may be unstable against one.", "The values with spin–orbit coupling rest on a further run, with no atom moved. All the others leave it out. In our tests on four compounds of Pb, formation energies lay 0.12 eV per atom below measured enthalpies on average without the coupling, and 0.03 below with it.", "The hull is built from a list of measured and predicted phases of these elements, in the same method. Most of those were relaxed by a learned potential and then loosely by DFT, which in a few left the potential's cell as it was.", "In our tests the cohesive energies of 22 transition metals missed by 0.4 eV per atom on average, and a compound carries its elements' errors in proportion.", "Without spin–orbit coupling, which lowers free atoms of Tl, Pb, Bi and Po, the cohesive energy is too high.", "The states at the Fermi level are averaged over about 0.1 eV.", "The formation energy is relative to fcc Pt and rhombohedral Bi."], "structure": {"cell": {"a": 9.854}, "sites": [["Pt", "8c", 0.25, 0.25, 0.25], ["Bi", "24g", 0, 0.1567, 0.3381]], "relaxed_in": "r²SCAN+rVV10", "before_relaxation": {"source": "a calculated one, made by putting other elements into a structure from the Materials Project or the Crystallography Open Database and relaxing it with the learned potential PET-OMat", "space_group": "Im-3", "cell": {"a": 9.989}, "sites": [["Pt", "8c", 0.25, 0.25, 0.25], ["Bi", "24g", 0, 0.158, 0.3398]]}}, "values": {"formation_energy_eV_per_atom": -0.15, "energy_above_hull_meV_per_atom": 56, "cohesive_energy_eV_per_atom": 3.59, "band_gap_eV": 0.0, "states_at_fermi_level_per_eV_per_atom": 0.54, "unenhanced_sommerfeld_coefficient_mJ_per_K2_per_mol_of_atoms": 1.27, "density_g_per_cm3": 11.41, "volume_Å3_per_atom": 29.9, "magnetic_order": "none", "formation_energy_with_spin_orbit_eV_per_atom": -0.071, "band_gap_with_spin_orbit_eV": 0.0, "states_at_fermi_level_with_spin_orbit_per_eV_per_atom": 0.59, "dimensions_of_bonding": 3, "is_polar": false, "nearest_neighbours_Å": {"Pt–Bi": 2.77}, "neighbours": {"Pt": "6 Bi at 2.77 Å [octahedron, angles 85 to 95°]", "Bi": "2 Pt at 2.77 Å (126° apart) and 2 Bi at 3.09 and 3.19 Å"}, "lowest_mixture_of_other_formulas": [{"formula": "PtBi2", "space_group": "Pbca", "share_of_atoms": 0.75, "formation_energy_eV_per_atom": -0.274, "structure_is_from": "the Materials Project"}, {"formula": "Bi", "share_of_atoms": 0.25}], "energy_above_that_mixture_meV_per_atom": 56}, "notes_on_the_results": {"notes": ["Another structure of this formula, one built by analogy with a form of NiBi₃, in space group Pnma, lies 56 meV per atom above the crystal.", "No lower state came from starting with parallel or opposed spins."], "on_the_method": {"known_error": "On compounds with a large volume per atom in our tests, it missed measured formation enthalpies by 0.06 eV per atom and volumes by 1.7% on average. Its competing phases and elements may have used any of our builds. Put on one zero, their energies agreed within 0.13 meV per atom in nine of ten, but about one magnetic run in fifty ended in another state."}}, "run_times": {"relaxation_and_ground_state": ["The learned potential PET-MAD, first guess at the structure, which DFT may not use (16 atoms): 13 s on 4 vCPUs (AMD EPYC).", "r²SCAN+rVV10 single point, 7 runs: from 6 s (16 atoms, 4×4×4 k-mesh, light settings) to 59 s (32 atoms, 32 k-points, spin-polarised, light settings) on 4 vCPUs, summing to 3.2 min.", "r²SCAN+rVV10 single point (32 atoms, 32 k-points, spin-polarised, light settings): 10 s on 16 vCPUs (AMD EPYC).", "r²SCAN+rVV10 relaxation (16 atoms, 5×5×5 k-mesh, 5 steps): 34 s on 4 vCPUs (Intel Xeon 6975P-C).", "r²SCAN+rVV10 single point with band energies (16 atoms, 5×5×5 k-mesh, bands at 35 k-points): 36 s on 4 vCPUs (Intel Xeon 6975P-C).", "r²SCAN+rVV10 single point with density of states (16 atoms, 4×4×4 k-mesh, 8×8×8 k-mesh for the density of states): 17 s on 4 vCPUs (Intel Xeon 6975P-C).", "r²SCAN+rVV10+SOC single point with density of states (16 atoms, 4×4×4 k-mesh, 8×8×8 k-mesh for the density of states): 33 s on 16 vCPUs (AMD EPYC).", "Together these used 31 vCPU-minutes."]}}